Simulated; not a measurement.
{"formula": "CrNi2Pd6", "space_group": "Fmmm", "property": "magnetic ground state among collinear orders", "method": {"name": "r²SCAN", "program": "dft", "known_error": "On metals of V to Ni other than oxides and halides in our tests, it told rightly whether a magnet has a net moment or is an antiferromagnet in 82 of 96, made strong magnets' net moments 14% too large on average, and gave moments to 13 of 22 that have no magnetic order. Its competing phases and elements may have used any of our builds. Put on one zero, their energies agreed within 0.13 meV per atom in nine of ten, but about one magnetic run in fifty ended in another state."}, "notes": ["The moments are spins alone, and a site's is that within a sphere whose radius is about 0.4 of its atom's shortest bond.", "A label such as Pd1 counts that element's sites, in the structure's order.", "The polarisation is averaged over about 0.1 eV.", "Moments that are too large can reverse the polarisation's sign, as they do in iron.", "r²SCAN puts the magnetic metals Cr, Fe and Co too low in energy beside many of their compounds, so one that has been made can seem unstable, most of all where that element is among its competing phases.", "In our tests r²SCAN made most magnetic metals' net moments too large, a few by over half. A weak moment can be several times too large, and even a large one may not be real."], "caution": "Some of these results are doubtful; see the notes after them.", "values": {"magnetic_order": "ferrimagnetic", "kind_of_order_is_decided_in_this_method": true, "net_moment_μB_per_formula_unit": 0.61, "magnetisation_T": 0.057, "site_moments_μB": {"Cr": 3.05, "Ni": -0.96, "Pd1": -0.13, "Pd2": -0.17}, "spin_polarisation_at_fermi_level_percent": 68, "list_of_orders": [{"order": "parallel spins on Cr with Ni opposed", "energy_meV_per_magnetic_atom": -17.3}, {"order": "spins opposed in none of the Cr–Cr pairs at 3.87 Å, all at 5.88 Å and none at 6.12 Å", "energy_meV_per_magnetic_atom": -10.5}, {"order": "parallel spins", "energy_meV_per_magnetic_atom": 0}, {"order": "spins opposed in all of the Cr–Cr pairs at 3.87 Å, half at 5.88 Å and half at 6.12 Å", "energy_meV_per_magnetic_atom": 2.3}]}, "structure": {"cell": {"a": 3.896, "b": 11.026, "c": 11.662}, "sites": [["Cr", "4a", 0, 0, 0], ["Ni", "8i", 0, 0, 0.3304], ["Pd", "8h", 0, 0.3421, 0], ["Pd", "16m", 0, 0.157, 0.1672]], "relaxed_in": "r²SCAN", "starting_structure": "a calculated one from the Alexandria database"}, "ground_state": {"method": "r²SCAN", "program": "dft", "energy_above_hull_meV_per_atom": 22}, "notes_on_the_results": {"notes": ["By their coarse meshes of k-points, the list's energies can be several meV off.", "Spins are parallel out to 2.70 Å, and opposed in all of the Cr–Ni pairs at 2.78 Å and in all at 3.85 Å.", "This is the lowest state found from seven collinear starts. The list's distances and energies, per Cr or Ni atom, are from rougher runs with fewer k-points, on the structure relaxed from parallel spins. With the two compared states relaxed and with the full k-points, the best other state whose large spins aren't parallel lies 7.6 meV per Cr or Ni atom higher. The list leaves out further states, from +10.0 up."]}}